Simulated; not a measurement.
{"material": "amorphous SiO₂/largely crystalline HfO₂ with an oxide layer of 50% Nb and 50% Zr", "family": "dipole layers between amorphous silica and largely crystalline hafnia", "design": {"dopant": "Nb", "codopant": "Zr", "share": 50}, "added_cations_1e14_per_cm2": {"Nb": 3.63, "Zr": 3.63}, "method": "Learned potentials made this structure. NEP89 quenched the two films, and PET-MAD relaxed them, and then, with every mass set to 25 u, melted the middle of the stack at 5000 K, held it at 3200 K for 4.5 ps, cooled it to 1400 K in 9 ps and then to 100 K, and relaxed it. r²SCAN at 500 eV (PAW, Γ point, dipole correction) then relaxed it for up to 12 steps, towards 0.12 eV/Å. Atoms tagged 0 stayed where the potentials put them, and those tagged 2 moved as one body. The undoped stacks' and crystalline oxides' values were calculated beforehand in the DFT code, with the same PAW files. A threshold shift is the vacuum step of a blank, which is the same stack with a layer of HfO₂, less this stack's.", "check_against_measurements": "This method missed its check: for six elements, differences between mean shifts were 0.32 V off, where 0.25 was allowed and predicting no change gives 0.44. That supports a large change's direction, and not its size. The other quantities are unchecked. No measured shift was compared for Nb. No measured shift was compared for Zr.", "limits": "There is no silicon channel, gate metal or fixed charge, and the layer was put at the interface by hand. The potentials have no explicit long-range electrostatics. PET-MAD's energies favour large dipoles more than r²SCAN's do, so it probably exaggerates differences between layers. The slab's free faces can set its gap. The melt's height is fixed by an assumed volume for each oxide, which the added thickness mostly repeats.", "note": "This is one small glass. Its step scatters from glass to glass by 0.6 to 1.2 V, depending on the layer, so only the mean of many is a prediction. A state's shares are as the DFT code divides it among the atoms, and another division would give other shares.", "zero_of_the_shifts": "The blank only adds HfO₂ to HfO₂, which should shift nothing, yet its vacuum step lies 0.26 ± 0.05 V from that of the stack with no layer, for an unknown cause. So the zero of these shifts is unsure by about that much, and those from the blank were mostly more negative than the measured ones. This layer's mean shift is negative from the blank and positive from the stack with no layer, so the calculation doesn't show which way it moves a threshold.", "threshold_shift_of_all_cells_V": {"mean": -0.132, "standard_error": 0.067, "cells": 126, "mean_from_the_stack_with_no_layer": 0.133}, "r2SCAN": {"vacuum_step_hafnia_less_silica_eV": -1.326, "slab_gap_eV": 3.797, "highest_filled_state_shares": {"O": 0.95, "Si": 0.0, "Hf": 0.05, "Zr": 0.0, "Nb": 0.0}, "lowest_empty_state_shares": {"O": 0.33, "Si": 0.01, "Hf": 0.02, "Zr": 0.02, "Nb": 0.63}, "threshold_shift_V": -0.314, "largest_force_left_eV_per_angstrom": 0.102, "dopants": {"Nb": {"effective_coordination_number": 4.31, "oxygen_bond_angstrom": 1.886, "share_of_its_oxygens_on_Si": 0.19, "share_of_its_oxygens_on_Hf": 0.31}, "Zr": {"effective_coordination_number": 4.96, "oxygen_bond_angstrom": 2.04, "share_of_its_oxygens_on_Si": 0.18, "share_of_its_oxygens_on_Hf": 0.47}}, "Si_O_Si_bridges": 45, "oxygens_on_one_Si": 6, "O_O_bonds": 0}, "HSE06_on_that_structure": {"vacuum_step_hafnia_less_silica_eV": -1.44, "slab_gap_eV": 4.956}, "structure_from_the_learned_potentials": {"cell_angstrom": [10.5, 10.5, 29.0], "elements": "O O Si O Si O Si O O O O Si O Si O O Si O O O O O O Si O O O O Si O O O Si Si Si O O Si O O Si O Si O O Si Si O O Si O Si Si O Si Si O O O O O O O O O O O Si O O Si Si O O Hf Hf O O O Hf Hf O O O O Hf Hf O Hf O Hf Hf O O O O O O O Hf Hf O O O O O O O O O Hf Hf O O O Hf Hf O O Hf O Hf O O O O Hf O Hf Hf O Hf Hf O O O O O Hf O Hf O O O O O O O Zr O O O O O Nb O Nb O O O O O Zr Nb Zr Zr O O O Nb", "tags": "00001100111011010101000000110000100001011011001110101111010001100100101011122122111212212221211121221111211112211212122221222111222112221212122111111111111111111111111111", "positions_angstrom": [[2.664, 7.051, 7.243], [5.564, 3.476, 7.715], [6.219, 0.589, 6.745], [2.446, 10.055, 8.655], [4.382, 4.258, 11.431], [7.676, 1.802, 10.648], [6.163, 3.412, 6.214], [1.375, 8.033, 5.21], [5.497, 0.453, 9.98], [6.773, 6.642, 9.804], [9.975, 8.153, 11.57], [8.824, 4.387, 7.032], [5.16, 5.693, 11.576], [7.821, 1.087, 12.162], [7.292, 1.156, 7.857], [0.472, 5.608, 11.127], [5.41, 6.345, 5.721], [4.114, 7.081, 9.587], [6.736, 7.254, 5.411], [0.188, 10.12, 9.95], [0.376, 8.959, 7.462], [8.032, 5.595, 7.712], [9.531, 3.603, 8.272], [0.558, 3.048, 8.294], [3.46, 4.846, 8.293], [6.916, 9.828, 6.01], [4.73, 3.32, 12.718], [7.523, 9.781, 9.989], [0.179, 8.973, 5.864], [4.008, 6.889, 5.027], [3.392, 2.081, 8.315], [5.607, 4.732, 5.397], [1.275, 4.18, 11.23], [7.649, 8.38, 6.202], [3.836, 6.4, 8.17], [9.908, 4.815, 5.892], [5.872, 1.86, 5.748], [10.308, 9.761, 11.492], [5.21, 6.528, 7.319], [1.263, 7.797, 9.688], [0.936, 9.256, 14.01], [7.77, 8.082, 7.812], [5.396, 6.933, 10.568], [9.376, 6.787, 9.479], [9.162, 8.438, 5.564], [3.307, 0.58, 7.692], [7.969, 6.804, 8.747], [1.027, 9.974, 12.558], [1.02, 3.441, 12.665], [0.934, 4.253, 5.786], [2.827, 4.637, 11.31], [4.21, 3.451, 8.578], [7.068, 0.815, 9.466], [4.944, 0.125, 16.221], [1.079, 9.227, 8.9], [6.162, 9.792, 10.967], [0.987, 2.714, 5.164], [4.771, 3.454, 10.101], [1.383, 4.032, 7.316], [1.86, 5.415, 5.153], [4.829, 0.07, 7.441], [1.039, 3.248, 9.866], [9.177, 0.221, 12.078], [2.594, 0.757, 6.237], [7.766, 3.491, 6.233], [7.864, 1.962, 13.52], [0.278, 0.039, 5.357], [2.464, 6.873, 5.623], [5.403, 1.786, 18.358], [0.528, 1.597, 7.546], [0.059, 7.048, 10.52], [1.073, 1.298, 6.016], [5.199, 8.959, 18.45], [5.126, 5.114, 18.356], [8.762, 5.328, 19.774], [2.501, 8.788, 23.553], [1.03, 8.791, 22.159], [10.003, 7.193, 16.563], [9.001, 8.799, 21.952], [2.503, 1.786, 23.552], [8.778, 8.774, 19.723], [10.16, 0.018, 20.338], [7.544, 7.061, 19.972], [1.355, 0.039, 23.973], [7.821, 0.041, 16.146], [2.502, 5.284, 23.55], [10.419, 3.537, 22.437], [5.454, 7.138, 16.52], [7.756, 5.29, 23.537], [3.8, 7.037, 23.922], [5.165, 7.038, 22.447], [4.093, 1.776, 19.873], [3.799, 0.037, 23.928], [7.68, 3.56, 19.632], [10.131, 7.055, 20.12], [5.661, 5.298, 14.341], [9.002, 1.788, 21.955], [7.837, 1.84, 17.773], [1.034, 5.287, 22.154], [5.163, 0.038, 22.449], [3.761, 5.071, 19.805], [7.611, 8.523, 17.794], [5.051, 0.043, 20.425], [2.716, 3.19, 19.362], [3.747, 8.792, 21.967], [10.082, 5.19, 18.142], [10.178, 3.631, 20.267], [4.971, 3.533, 20.434], [10.439, 1.976, 15.005], [6.277, 8.789, 22.153], [5.166, 3.537, 22.446], [0.984, 3.681, 18.533], [1.962, 5.58, 19.058], [6.279, 1.786, 22.16], [1.388, 3.616, 16.596], [10.42, 7.038, 22.435], [3.802, 9.005, 19.875], [9.052, 7.042, 23.905], [6.609, 0.036, 23.971], [7.754, 8.79, 23.538], [9.005, 5.29, 21.952], [6.104, 7.036, 18.462], [1.355, 3.538, 23.973], [9.05, 0.041, 23.915], [3.751, 1.785, 21.966], [2.622, 0.315, 19.908], [1.019, 10.469, 18.776], [2.216, 7.1, 16.72], [7.757, 1.787, 23.543], [10.417, 0.041, 22.44], [3.799, 3.534, 23.922], [6.527, 0.056, 17.782], [8.843, 1.819, 19.682], [6.279, 5.29, 22.152], [6.61, 3.542, 23.968], [1.358, 7.036, 23.968], [4.641, 7.021, 20.143], [9.05, 3.54, 23.908], [0.834, 7.127, 18.179], [3.751, 5.284, 21.966], [6.588, 3.543, 17.758], [1.033, 1.789, 22.158], [6.611, 7.04, 23.966], [7.708, 0.035, 19.555], [6.558, 0.053, 12.337], [7.994, 3.629, 16.081], [6.945, 8.752, 14.558], [0.015, 1.797, 18.468], [8.613, 8.602, 15.852], [7.895, 6.643, 15.24], [2.051, 8.559, 19.008], [7.575, 5.501, 17.891], [4.206, 7.62, 14.093], [2.318, 9.705, 14.806], [3.252, 0.572, 15.738], [1.105, 7.65, 13.856], [4.564, 3.851, 14.548], [5.504, 8.371, 11.315], [10.412, 4.829, 14.778], [3.044, 2.209, 14.792], [10.085, 9.564, 14.842], [2.876, 4.815, 14.607], [9.056, 5.415, 16.223], [5.918, 7.253, 14.79], [2.55, 6.841, 14.867], [8.502, 1.795, 15.412], [5.387, 3.164, 16.042], [10.174, 9.032, 18.229], [2.236, 0.655, 17.239], [1.088, 3.421, 14.684]]}, "structure_after_r2SCAN": {"cell_angstrom": [10.5, 10.5, 29.0], "elements": "O O Si O Si O Si O O O O Si O Si O O Si O O O O O O Si O O O O Si O O O Si Si Si O O Si O O Si O Si O O Si Si O O Si O Si Si O Si Si O O O O O O O O O O O Si O O Si Si O O Hf Hf O O O Hf Hf O O O O Hf Hf O Hf O Hf Hf O O O O O O O Hf Hf O O O O O O O O O Hf Hf O O O Hf Hf O O Hf O Hf O O O O Hf O Hf Hf O Hf Hf O O O O O Hf O Hf O O O O O O O Zr O O O O O Nb O Nb O O O O O Zr Nb Zr Zr O O O Nb", "tags": "00001100111011010101000000110000100001011011001110101111010001100100101011122122111212212221211121221111211112211212122221222111222112221212122111111111111111111111111111", "positions_angstrom": [[2.664, 7.051, 7.243], [5.564, 3.476, 7.715], [6.219, 0.589, 6.745], [2.446, 10.055, 8.655], [4.439, 4.282, 11.39], [7.733, 1.83, 10.602], [6.163, 3.412, 6.214], [1.375, 8.033, 5.21], [5.52, 0.497, 9.966], [6.784, 6.68, 9.795], [9.974, 8.18, 11.55], [8.824, 4.387, 7.032], [5.18, 5.73, 11.538], [7.853, 1.142, 12.129], [7.292, 1.156, 7.857], [0.532, 5.634, 11.103], [5.41, 6.345, 5.721], [4.118, 7.11, 9.573], [6.736, 7.254, 5.411], [0.144, 10.139, 9.893], [0.376, 8.959, 7.462], [8.032, 5.595, 7.712], [9.531, 3.603, 8.272], [0.558, 3.048, 8.294], [3.46, 4.846, 8.293], [6.916, 9.828, 6.01], [4.874, 3.362, 12.658], [7.536, 9.8, 9.987], [0.179, 8.973, 5.864], [4.008, 6.889, 5.027], [3.392, 2.081, 8.315], [5.607, 4.732, 5.397], [1.32, 4.202, 11.186], [7.649, 8.38, 6.202], [3.836, 6.4, 8.17], [9.908, 4.815, 5.892], [5.872, 1.86, 5.748], [10.302, 9.789, 11.442], [5.21, 6.528, 7.319], [1.272, 7.824, 9.683], [1.078, 9.34, 13.88], [7.77, 8.082, 7.812], [5.407, 6.981, 10.547], [9.393, 6.773, 9.477], [9.162, 8.438, 5.564], [3.307, 0.58, 7.692], [7.987, 6.807, 8.744], [1.093, 10.026, 12.413], [1.068, 3.456, 12.605], [0.934, 4.253, 5.786], [2.878, 4.63, 11.266], [4.21, 3.451, 8.578], [7.094, 0.832, 9.456], [5.095, 0.279, 16.059], [1.072, 9.244, 8.89], [6.174, 9.84, 10.96], [0.987, 2.714, 5.164], [4.815, 3.456, 10.076], [1.383, 4.032, 7.316], [1.86, 5.415, 5.153], [4.829, 0.07, 7.441], [1.057, 3.256, 9.849], [9.186, 0.235, 12.076], [2.594, 0.757, 6.237], [7.766, 3.491, 6.233], [7.924, 2.076, 13.442], [0.278, 0.039, 5.357], [2.464, 6.873, 5.623], [5.593, 1.957, 18.209], [0.528, 1.597, 7.546], [0.076, 7.066, 10.512], [1.073, 1.298, 6.016], [5.359, 9.137, 18.278], [5.269, 5.31, 18.148], [8.919, 5.515, 19.594], [2.655, 8.987, 23.359], [1.184, 8.99, 21.966], [10.144, 7.347, 16.405], [9.155, 8.998, 21.758], [2.656, 1.985, 23.359], [8.939, 8.956, 19.54], [10.321, 0.207, 20.149], [7.698, 7.248, 19.82], [1.509, 0.238, 23.78], [7.941, 0.172, 15.999], [2.656, 5.483, 23.357], [10.572, 3.736, 22.244], [5.624, 7.364, 16.349], [7.909, 5.488, 23.343], [3.954, 7.236, 23.729], [5.318, 7.237, 22.253], [4.247, 1.963, 19.69], [3.952, 0.236, 23.734], [7.85, 3.731, 19.453], [10.289, 7.242, 19.929], [5.766, 5.408, 14.276], [9.155, 1.987, 21.761], [8.007, 2.015, 17.578], [1.187, 5.486, 21.96], [5.316, 0.237, 22.256], [3.918, 5.26, 19.614], [7.779, 8.687, 17.65], [5.205, 0.229, 20.231], [2.903, 3.385, 19.154], [3.901, 8.991, 21.773], [10.239, 5.348, 17.966], [10.335, 3.816, 20.096], [5.137, 3.726, 20.236], [10.539, 2.103, 14.968], [6.431, 8.988, 21.96], [5.32, 3.736, 22.253], [1.149, 3.86, 18.388], [2.105, 5.762, 18.909], [6.433, 1.985, 21.967], [1.581, 3.753, 16.474], [10.574, 7.237, 22.242], [3.952, 9.19, 19.689], [9.206, 7.24, 23.711], [6.763, 0.235, 23.778], [7.908, 8.988, 23.345], [9.159, 5.489, 21.758], [6.267, 7.214, 18.294], [1.508, 3.737, 23.78], [9.204, 0.24, 23.722], [3.905, 1.984, 21.773], [2.771, 0.494, 19.734], [1.182, 10.647, 18.586], [2.373, 7.205, 16.552], [7.91, 1.986, 23.349], [10.57, 0.24, 22.246], [3.953, 3.733, 23.729], [6.663, 0.216, 17.631], [9.009, 1.992, 19.497], [6.433, 5.488, 21.959], [6.764, 3.741, 23.774], [1.511, 7.234, 23.774], [4.801, 7.205, 19.958], [9.204, 3.739, 23.714], [0.994, 7.303, 17.998], [3.905, 5.483, 21.773], [6.733, 3.731, 17.612], [1.187, 1.988, 21.964], [6.765, 7.239, 23.773], [7.871, 0.22, 19.382], [6.567, 0.136, 12.313], [8.087, 3.828, 15.936], [7.122, 8.866, 14.342], [0.175, 1.98, 18.295], [8.743, 8.743, 15.691], [8.036, 6.781, 15.091], [2.22, 8.747, 18.789], [7.734, 5.691, 17.752], [4.355, 7.735, 13.92], [2.473, 9.798, 14.641], [3.402, 0.681, 15.558], [1.235, 7.733, 13.722], [4.685, 3.95, 14.455], [5.523, 8.415, 11.3], [10.59, 4.966, 14.666], [3.152, 2.324, 14.65], [10.25, 9.676, 14.731], [2.992, 4.914, 14.45], [9.212, 5.568, 16.061], [6.073, 7.386, 14.612], [2.71, 6.94, 14.7], [8.596, 1.963, 15.33], [5.503, 3.259, 15.939], [10.334, 9.213, 18.047], [2.417, 0.823, 17.07], [1.222, 3.511, 14.595]]}, "run_times": ["melt and quench of 2 cells with the learned potential PET-MAD, 64 runs (170 atoms): 2,002 to 7,638 s each on 4 vCPUs (AMD EPYC, Intel Xeon).", "r²SCAN relaxation, 128 runs (170 atoms): 120 to 1,322 s each on 16 vCPUs (AMD EPYC, Intel Xeon).", "HSE06 single point, 4 runs (170 atoms): 693 to 792 s each on 16 vCPUs (AMD EPYC)."]}